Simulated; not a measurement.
{"formula": "La3Mg3Ru2", "space_group": "C2/m", "property": "electric field gradients and quadrupole couplings", "method": {"name": "r²SCAN", "program": "dft", "known_error": "In our tests on 74 crystals, 83 quadrupole couplings of various elements lay typically 10% from the measured ones, and within 25% four times in five, though small ones can be far off."}, "notes": ["The gradients are for atoms at rest. Vzz is the tensor's principal value of largest size. A coupling is the size of eQVzz/h, for the isotope's tabulated quadrupole moment Q (Stone, IAEA, INDC(NDS)-0833, 2021). A site's number counts its element's sites in the structure's order."], "caution": "Some of these results are doubtful; see the notes after them.", "structure": {"cell": {"a": 15.575, "b": 5.172, "c": 5.17, "beta": 96.93}, "sites": [["La", "2a", 0, 0, 0], ["La", "4i", 0.1703, 0, 0.5629], ["Mg", "2d", 0, 0.5, 0.5], ["Mg", "4i", 0.3615, 0, 0.9691], ["Ru", "4i", 0.2002, 0, 0.119]], "relaxed_in": "r²SCAN", "starting_structure": "a calculated one from the Alexandria database"}, "values": {"sites": {"La1": {"Vzz_1e21_V_per_m2": 5.22, "asymmetry": 0.27, "Vzz_axis": "at 90° to its shortest bond (to Ru)", "isotope": "139La", "quadrupole_coupling_size_MHz": 26.0, "highest_NQR_line_MHz": 5.53}, "La2": {"Vzz_1e21_V_per_m2": 26.9, "asymmetry": 0.25, "Vzz_axis": "towards a neighbouring Ru", "isotope": "139La", "quadrupole_coupling_size_MHz": 134, "highest_NQR_line_MHz": 28.6}, "Mg1": {"Vzz_1e21_V_per_m2": 1.49, "asymmetry": 0.36, "isotope": "25Mg", "quadrupole_coupling_size_MHz": 7.16, "highest_NQR_line_MHz": 2.09}, "Mg2": {"Vzz_1e21_V_per_m2": -1.8, "asymmetry": 0.8, "isotope": "25Mg", "quadrupole_coupling_size_MHz": 8.67, "highest_NQR_line_MHz": 2.37}, "Ru": {"Vzz_1e21_V_per_m2": 14.3, "asymmetry": 0.95, "isotope": "101Ru", "quadrupole_coupling_size_MHz": 159, "highest_NQR_line_MHz": 42.3}}}, "ground_state": {"method": "r²SCAN", "program": "dft", "energy_above_hull_meV_per_atom": 45, "magnetic_order": "none"}, "notes_on_the_results": {"notes": ["At Mg1, Mg2 and Ru, a coarser mesh of k-points may change the gradient by up to a quarter, or by 0.04 × 10²¹ V/m² where it is small.", "Where the asymmetry is near 1, Vzz's sign and axis say little."]}, "run_times": {"this_property": ["r²SCAN single point with electric field gradients, 2 runs (8 atoms): 18 s (960 k-points) and 27 s (1,920 k-points) on 16 vCPUs (AMD EPYC)."]}}